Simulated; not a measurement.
{"formula": "C24H20FeN10O2", "space_group": "P-1", "property": "effective masses", "method": {"name": "r²SCAN+rVV10 without spin–orbit coupling or phonons, as the bare bands' conductivity masses, averaged over each edge's carriers at 300 K", "program": "The DFT code and BoltzTraP2 26.3.1", "known_error": "We have no test on magnets or on bands as narrow as its electrons' and holes', whose masses depend strongly on the functional, and whose real carriers often hop as small polarons."}, "notes": ["A carrier's mass is the harmonic mean over directions.", "The distance to the next band is the least at one k-point, among the states within 0.1 eV of the edge.", "The moments are held in their order, which a real crystal may have lost at 300 K. Another order, even of nearly the same energy, can halve or double a heavy mass.", "Values are capped at 50 mₑ. A heavier mass is only rough, and the interpolation's noise can make it far too light.", "The remaining notes are on the crystal's structure and ground state.", "Without a U, the gap in r²SCAN+rVV10 of a compound with moments on an open d shell can be several times too narrow.", "r²SCAN+rVV10 can choose the wrong magnetic order, or give one to a crystal that really has none."], "caution": "Some of these results are doubtful; see the notes after them.", "structure": {"cell": {"a": 7.884, "b": 8.523, "c": 9.549, "alpha": 101.79, "beta": 106.03, "gamma": 100.29}, "sites": [["Fe", "1a", 0, 0, 0], ["C", "2i", 0.0095, 0.5705, 0.5631], ["C", "2i", 0.06, 0.1744, 0.3365], ["C", "2i", 0.0725, 0.2995, 0.4594], ["C", "2i", 0.1102, 0.5824, 0.7127], ["C", "2i", 0.1159, 0.7128, 0.8283], ["C", "2i", 0.2726, 0.5505, 0.2018], ["C", "2i", 0.3274, 0.7727, 0.403], ["C", "2i", 0.3727, 0.1412, 0.792], ["C", "2i", 0.3716, 0.4683, 0.2923], ["C", "2i", 0.4278, 0.6995, 0.5017], ["C", "2i", 0.417, 0.0114, 0.1543], ["C", "2i", 0.4501, 0.5419, 0.4478], ["O", "2i", 0.0218, 0.1966, 0.9057], ["N", "2i", 0.0286, 0.8319, 0.807], ["N", "2i", 0.2488, 0.6998, 0.2551], ["N", "2i", 0.2846, 0.051, 0.0989], ["N", "2i", 0.3058, 0.2536, 0.7993], ["N", "2i", 0.4311, 0.0093, 0.7687], ["H", "2i", 0.0846, 0.7695, 0.1559], ["H", "2i", 0.1255, 0.223, 0.8682], ["H", "2i", 0.1269, 0.0755, 0.352], ["H", "2i", 0.1501, 0.2954, 0.571], ["H", "2i", 0.1828, 0.4907, 0.7415], ["H", "2i", 0.1917, 0.7219, 0.9445], ["H", "2i", 0.2072, 0.4922, 0.0816], ["H", "2i", 0.3073, 0.894, 0.445], ["H", "2i", 0.3812, 0.3469, 0.239], ["H", "2i", 0.4841, 0.7646, 0.62]], "relaxed_in": "r²SCAN+rVV10", "starting_structure": "a measured one from the Crystallography Open Database"}, "values": {"electron_mass_mₑ": 11, "electron_masses_by_direction_mₑ": {"at 19° from [1−1−1]": 5.6, "at 19° from [110]": 17, "at 24° from [101]": 27}, "electron_density_of_states_mass_mₑ": 8.1, "effective_density_of_conduction_states_at_300_K_per_cm3": 5.8e+20, "distance_to_the_next_conduction_band_of_its_spin_eV": 0.0, "hole_mass_mₑ": "over 50", "hole_masses_by_direction_mₑ": {"at 10° from [111]": 36, "at 13° from a": "over 50", "at 15° from [01−1]": "over 50"}, "hole_density_of_states_mass_mₑ": 12, "effective_density_of_valence_states_at_300_K_per_cm3": 9.9e+20, "distance_to_the_next_valence_band_of_its_spin_eV": 1.29}, "ground_state": {"method": "r²SCAN+rVV10", "program": "dft", "energy_above_hull_meV_per_atom": 235, "magnetic_order": "antiferromagnetic"}, "notes_on_the_results": {"notes": ["Holes: 36.5 mₑ at 10° from [111], 290 at 13° from a and 970 at 15° from [01−1], with a harmonic mean of 94. Their density-of-states mass, with all bands and valleys, is 11.6 mₑ. At the edge's own wavevector, the next band of its spin lies 1.32 eV lower. Among the states within 0.1 eV of the edge, that vertical distance falls to about 1.29 eV.", "The gap of these bands, 0.71 eV, is well under HSE06's, 1.91, but HSE06 can overstate the gaps of such compounds, so either may be the nearer.", "The magnetic cell is twice as large as the crystal's primitive cell. That folds the bands, so the next band can be the same one, brought from another wavevector.", "The remaining notes are on the crystal's structure and ground state.", "Its volume ends 7% smaller than in the measured structure from which it began. The calculation leaves out thermal and zero-point expansion."]}, "run_times": {"this_property": ["r²SCAN+rVV10 single point with band energies, 5 runs (114 atoms, 48 k-points, spin-polarised): from 3.1 min (bands at 26 k-points) to 7.1 min (bands at 193 k-points) on 16 vCPUs (AMD EPYC), summing to 27 min.", "BoltzTraP2, band interpolation and Boltzmann transport (114 atoms, 10 bands, 314 irreducible k-points): 4 s on 4 vCPUs (AMD EPYC).", "Together these used 7.2 vCPU-hours."]}}